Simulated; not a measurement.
{"material": "amorphous Sn₄₀Zn₂₉Al₁₈Ga₁₃ oxide", "family": "amorphous oxide semiconductors", "design": {"base": "Sn", "second": "Ga", "second_percent": 13, "third": "Al", "third_percent": 18, "fourth": "Zn", "fourth_percent": 29}, "nominal_atomic_percent": {"Al": 7.05, "Ga": 5.09, "O": 60.86, "Sn": 15.66, "Zn": 11.35}, "method": "One cell of this glass, which learned potentials quenched from the melt and DFT then relaxed. One cell's values scatter about the glass's. Springs kept the hot anions from pairing. So fast a quench leaves more disorder than a real glass has, and the composition may really crystallise or unmix. VASP then calculated the cells in r²SCAN+rVV10 at one k-point, without spin. A cell counts as relaxed if no force is over 0.15 eV/Å. A learned potential proposes how the ions follow a strain or a field, and directions in which it slides are pinned. That can leave one cell's modulus a fifth too high. The moduli are Voigt's averages, an upper bound. Neighbours are counted within 1.32 times the cation's usual distance to its three nearest anions, and their means are over the cations. The mean bond length averages each kind of bond's median. The formation energy is from the elements' crystals and molecules, whose runs had their own cutoff and k-meshes, with no correction. The electrons' responses are plain r²SCAN's. The spectrum is of independent electrons on a finer mesh, with the empty bands raised by HSE06's shift. Tauc's line is fitted where α is 30,000 to 200,000 per cm, and no gap is given where it ends well below the cells' lowest transitions. The index is at 633 nm, from ε∞ in a finite field, with that spectrum's dispersion.", "check_against_measurements": {"summary": "Against measurements on dense films and bulk glasses of oxides and oxynitrides, this method's mean error, and its root-mean-square error in a change, were: density 1% low and 5% (45 cases); Young's modulus 18% low and 21% (29 cases); index 1% high and 3% (34 cases); dielectric constant κ 3% low and 37% (76 cases); Tauc gap 13% low and 23% (31 cases, and 1 with no value). Over amorphous materials of all sorts, they were 1% high and 2% for 50 bond lengths, and 1% high and 13% for 53 coordination numbers. No formation energy or thermal conductivity was compared.", "properties": {"density": {"bar": "met", "least_change_taken_as_resolved": "12%"}, "Young's modulus": {"bar": "missed, with an error in a change of 21% (23% among films), against a bar of 11% and 64% for predicting no change", "least_change_taken_as_resolved": "26%"}, "refractive index": {"bar": "missed, with an error in a change of 4.1% among films, against a bar of 3.5% and 19% for predicting no change", "least_change_taken_as_resolved": "7%"}, "dielectric constant κ": {"bar": "missed, with an error in a change of 37% (45% among films), against a bar of 15% and 90% for predicting no change", "least_change_taken_as_resolved": "57%"}, "mean bond length": {"bar": "missed, with an error in a change of 2.7% among films, against a bar of 2% and 22% for predicting no change", "least_change_taken_as_resolved": "4%"}, "mean coordination number": {"bar": "missed, with an error in a change of 13% (15% among films), against a bar of 10% and 69% for predicting no change", "least_change_taken_as_resolved": "17%"}}}, "atoms_in_the_cell": {"Al": 7, "Ga": 5, "O": 61, "Sn": 16, "Zn": 11}, "density_g_per_cm3": 5.453, "youngs_modulus_gpa": 119.683, "mean_coordination": 5.051, "mean_bond_length_angstrom": 1.993, "formation_energy_ev_per_atom": -1.983, "bulk_modulus_gpa": 107.039, "shear_modulus_gpa": 45.554, "failures": [], "structure_from_the_learned_potential": {"cubic_cell_side_angstrom": 10.818, "positions_angstrom": {"Al": [[5.535, 5.508, 8.032], [4.566, 2.504, 10.227], [6.436, 6.508, 2.427], [10.399, 6.586, 3.759], [6.036, 0.071, 8.764], [3.383, 9.929, 7.155], [5.05, 8.484, 9.117]], "Ga": [[2.68, 2.146, 7.256], [8.785, 6.977, 1.035], [9.044, 9.336, 5.403], [3.687, 9.632, 4.244], [5.426, 0.877, 2.109]], "O": [[6.606, 9.334, 9.479], [1.585, 2.53, 2.31], [3.082, 8.316, 2.962], [6.639, 4.416, 8.831], [8.468, 0.233, 4.918], [0.804, 3.926, 10.333], [2.363, 5.497, 1.505], [0.79, 7.684, 0.635], [10.493, 0.498, 1.98], [10.083, 6.087, 2.129], [6.741, 0.754, 7.224], [6.031, 1.711, 9.497], [6.516, 4.118, 3.927], [0.283, 3.4, 5.058], [6.995, 7.706, 1.278], [5.308, 10.338, 0.785], [7.171, 10.694, 2.438], [5.534, 9.137, 4.196], [3.824, 8.253, 10.597], [4.825, 8.075, 7.235], [3.801, 5.362, 7.664], [6.639, 6.138, 6.709], [8.482, 0.156, 10.579], [6.437, 2.371, 1.35], [1.391, 3.512, 7.616], [3.657, 0.105, 2.892], [4.446, 10.19, 8.588], [2.234, 6.228, 9.784], [0.046, 9.332, 9.316], [7.355, 9.013, 6.085], [2.084, 0.381, 7.338], [10.468, 9.505, 6.536], [8.189, 3.349, 6.216], [1.765, 10.159, 0.423], [3.923, 1.855, 0.932], [2.635, 8.878, 5.685], [10.057, 8.243, 4.295], [9.161, 8.833, 0.97], [5.358, 6.69, 9.419], [3.139, 2.424, 5.516], [9.467, 6.1, 10.381], [7.505, 5.356, 1.681], [6.994, 6.684, 4.115], [1.263, 6.256, 4.171], [3.579, 4.176, 3.56], [9.115, 3.2, 0.863], [4.18, 4.222, 10.674], [9.902, 4.698, 7.977], [5.769, 1.5, 4.051], [3.526, 2.544, 8.807], [4.752, 6.302, 2.011], [10.191, 1.616, 7.175], [4.134, 6.577, 5.086], [4.405, 10.666, 5.86], [9.051, 2.508, 3.455], [5.562, 3.581, 6.587], [8.54, 2.775, 9.113], [1.113, 6.586, 6.765], [9.525, 5.675, 5.088], [2.487, 8.563, 8.122], [0.199, 1.131, 9.663]], "Sn": [[3.071, 6.321, 3.3], [7.741, 3.508, 2.318], [0.556, 5.739, 0.375], [4.866, 3.154, 4.786], [0.193, 10.798, 7.932], [6.383, 10.781, 5.288], [1.814, 8.454, 9.988], [10.55, 2.932, 8.842], [7.233, 9.635, 0.692], [3.066, 7.007, 6.842], [0.213, 4.855, 6.363], [4.001, 6.19, 0.092], [5.917, 7.675, 5.534], [7.006, 2.721, 7.757], [10.407, 10.316, 0.269], [7.629, 5.044, 5.338]], "Zn": [[2.581, 4.363, 9.034], [3.719, 9.374, 1.435], [8.843, 0.533, 2.966], [9.526, 2.147, 5.379], [7.857, 1.936, 10.754], [0.804, 8.252, 5.544], [10.565, 2.504, 1.855], [3.136, 3.589, 1.602], [1.871, 3.002, 4.147], [8.407, 4.9, 9.422], [2.286, 0.832, 1.581]]}}, "structure_relaxed_by_dft": {"cubic_cell_side_angstrom": 10.796, "positions_angstrom": {"Al": [[5.521, 5.476, 8.009], [4.567, 2.496, 10.209], [6.415, 6.519, 2.423], [10.381, 6.563, 3.748], [6.026, 0.068, 8.748], [3.374, 9.9, 7.148], [5.053, 8.459, 9.093]], "Ga": [[2.681, 2.133, 7.24], [8.755, 6.949, 1.035], [9.02, 9.311, 5.396], [3.663, 9.62, 4.234], [5.408, 0.89, 2.103]], "O": [[6.61, 9.312, 9.454], [1.581, 2.535, 2.297], [3.068, 8.293, 2.946], [6.631, 4.403, 8.818], [8.45, 0.24, 4.908], [0.815, 3.914, 10.312], [2.353, 5.487, 1.499], [0.797, 7.67, 0.651], [10.488, 0.5, 1.989], [10.075, 6.048, 2.12], [6.723, 0.751, 7.205], [6.025, 1.703, 9.483], [6.502, 4.115, 3.913], [0.272, 3.387, 5.046], [6.95, 7.702, 1.257], [5.3, 10.332, 0.761], [7.148, 10.672, 2.445], [5.514, 9.117, 4.179], [3.826, 8.233, 10.568], [4.805, 8.06, 7.22], [3.786, 5.335, 7.647], [6.617, 6.119, 6.691], [8.479, 0.159, 10.572], [6.431, 2.381, 1.348], [1.385, 3.495, 7.599], [3.644, 0.116, 2.881], [4.44, 10.162, 8.573], [2.226, 6.221, 9.76], [0.034, 9.295, 9.307], [7.325, 8.993, 6.076], [2.073, 0.367, 7.33], [10.442, 9.482, 6.531], [8.173, 3.346, 6.199], [1.77, 10.132, 0.422], [3.92, 1.856, 0.936], [2.627, 8.854, 5.676], [10.026, 8.221, 4.269], [9.144, 8.809, 0.994], [5.35, 6.667, 9.388], [3.13, 2.418, 5.497], [9.455, 6.105, 10.342], [7.506, 5.376, 1.687], [6.98, 6.684, 4.106], [1.26, 6.227, 4.178], [3.567, 4.178, 3.551], [9.107, 3.224, 0.846], [4.199, 4.217, 10.649], [9.877, 4.688, 7.961], [5.751, 1.506, 4.045], [3.53, 2.528, 8.793], [4.74, 6.284, 2.008], [10.156, 1.599, 7.168], [4.12, 6.555, 5.078], [4.393, 10.65, 5.856], [9.037, 2.513, 3.437], [5.541, 3.574, 6.585], [8.526, 2.754, 9.089], [1.097, 6.571, 6.763], [9.505, 5.665, 5.075], [2.476, 8.541, 8.11], [0.209, 1.123, 9.659]], "Sn": [[3.061, 6.303, 3.295], [7.735, 3.522, 2.305], [0.554, 5.725, 0.378], [4.851, 3.158, 4.777], [0.188, 10.766, 7.929], [6.364, 10.764, 5.269], [1.813, 8.432, 9.975], [10.529, 2.918, 8.832], [7.218, 9.62, 0.692], [3.047, 6.983, 6.833], [0.212, 4.841, 6.349], [4.0, 6.177, 0.089], [5.892, 7.659, 5.521], [6.998, 2.711, 7.739], [10.393, 10.28, 0.285], [7.616, 5.039, 5.322]], "Zn": [[2.569, 4.342, 9.028], [3.728, 9.353, 1.432], [8.829, 0.534, 2.956], [9.502, 2.125, 5.365], [7.841, 1.938, 10.73], [0.796, 8.246, 5.523], [10.545, 2.511, 1.844], [3.127, 3.588, 1.587], [1.864, 3.006, 4.133], [8.396, 4.911, 9.372], [2.275, 0.839, 1.568]]}}, "run_times": ["melt and quench on the learned potential PET-MAD-S 1.6 (with VASP's single points, to correct its pressure), 6 runs (97 to 102 atoms): 2,079 to 4,234 s each on 16 vCPUs (AMD EPYC, Intel Xeon).", "r²SCAN+rVV10 relaxation in VASP, 6 runs (97 to 102 atoms): 504 to 1,843 s each on 16 vCPUs (AMD EPYC, Intel Xeon).", "r²SCAN response to a field in VASP, 4 runs (97 to 102 atoms): 1,440 to 2,712 s each on 16 vCPUs (AMD EPYC, Intel Xeon).", "r²SCAN+rVV10 force constants in VASP, 4 runs (97 to 102 atoms): 1,325 to 1,948 s each on 16 vCPUs (AMD EPYC, Intel Xeon).", "r²SCAN+rVV10 elastic constants in VASP, 5 runs (97 to 102 atoms): 1,999 to 3,051 s each on 16 vCPUs (AMD EPYC, Intel Xeon).", "HSE06 levels in VASP, 4 runs (97 to 102 atoms): 225 to 378 s each on 16 vCPUs (AMD EPYC, Intel Xeon).", "r²SCAN optical spectrum in VASP, 4 runs (97 to 102 atoms): 1,331 to 2,084 s each on 16 vCPUs (AMD EPYC, Intel Xeon).", "r²SCAN+rVV10 elastic constants in VASP, with no result: 3,029 s on 16 vCPUs (AMD EPYC)."]}